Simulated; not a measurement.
{"formula": "Ag2FeSnS4", "space_group": "I-42m", "property": "orbital make-up of the electronic states", "method": {"name": "r²SCAN, with Löwdin's projections of the states", "program": "our DFT code", "known_error": "In our tests on 61 crystals, our DFT code and VASP agreed within 0.05 eV on a centre and 1 point on a share nine times in ten, but another choice of orbitals often changes a share by 10 to 60% of itself, and typically moves a centre by 0.1 eV, or by 0.3 for an early metal's d and 0.7 for a metal's p."}, "notes": ["Our DFT code projects the states on free atoms' orbitals, made orthogonal by Löwdin's method, and our own script averages over energy, so counts and shares are approximate.", "A shell's centre is the mean energy of the middle 80% of its filled states, over all its element's atoms, and its marks are the means around their 10% and 90% points. Its count includes its share of the bonds, so a formally empty shell has one too.", "Energies are from the valence-band top, and states are counted down to −12 eV, or −17 for Sn 5s, Sn 5p and S 3p. A shell may have gaps between its marks, so its centre is a mean and needn't be a level. Weight in a distant band can pull a mark far out, and the centre too.", "The shares of the highest filled and the lowest empty state are means over any states that are degenerate with them. Those within 0.3 eV can differ, since a flatter band nearby can outweigh that state.", "The rest of the states lies in shells that aren't named, such as most elements' outer s, or in no orbital, as between the atoms. At the lowest empty state it is so large that the named shells are a poor description. Most metals' empty p shells aren't projected on, so their neighbours' counts and shares take in part of that weight.", "These states are calculated without spin–orbit coupling, which would split Sn 5p.", "The remaining notes are on the crystal's structure and ground state.", "r²SCAN can choose the wrong magnetic order, or give one to a crystal that really has none."], "caution": "The crystal's structure or ground state is in some doubt; see the notes after the results.", "structure": {"cell": {"a": 5.544, "c": 11.897}, "sites": [["Ag", "4d", 0, 0.5, 0.25], ["Fe", "2a", 0, 0, 0], ["Sn", "2b", 0, 0, 0.5], ["S", "8i", 0.2408, 0.2408, 0.1139]], "relaxed_in": "r²SCAN", "starting_structure": "a calculated one from the Materials Project"}, "values": {"filled_shells": {"Ag 4d": {"electrons_per_atom": 9.8, "centre_eV": -3.64, "lower_mark_eV": -5.0, "upper_mark_eV": -1.8}, "Fe 3d": {"electrons_per_atom": 6.4, "centre_eV": -3.13, "lower_mark_eV": -5.1, "upper_mark_eV": -0.5}, "Sn 5s": {"electrons_per_atom": 1.2, "centre_eV": -9.02, "lower_mark_eV": -14.3, "upper_mark_eV": -4.7}, "Sn 5p": {"electrons_per_atom": 1.9, "centre_eV": null, "lower_mark_eV": null, "upper_mark_eV": -2.3}, "S 3p": {"electrons_per_atom": 4.8, "centre_eV": -3.72, "lower_mark_eV": -5.8, "upper_mark_eV": -1.2}}, "shares_within_0.3_eV_of_the_valence_band_top_percent": {"Fe 3d": 76, "S 3p": 11, "Sn 5s": 3, "Sn 5p": 3, "Ag 4d": 2, "the rest": 5}, "shares_within_0.3_eV_of_the_conduction_band_bottom_percent": {"Fe 3d": 60, "S 3p": 18, "Sn 5s": 8, "Ag 4d": 2, "Sn 5p": 1, "the rest": 11}, "shares_of_the_highest_filled_state_percent": {"Fe 3d": 83, "S 3p": 8, "Sn 5p": 4, "Ag 4d": 2, "the rest": 5}, "shares_of_the_lowest_empty_state_percent": {"Fe 3d": 20, "S 3p": 14, "Sn 5s": 12, "Ag 4d": 1, "the rest": 53}}, "ground_state": {"method": "r²SCAN", "program": "our DFT code", "energy_above_hull_meV_per_atom": 26, "magnetic_order": "antiferromagnetic"}, "notes_on_the_results": {"notes": ["Part of Sn 5p lies far down, among the s bands, which pull its lower mark down to −13.6 eV, and can pull its centre too, which comes out at −6.53 eV, so neither is given as a value.", "The remaining notes are on the crystal's structure and ground state.", "Without a U, the gap in r²SCAN of a compound with moments on an open d shell can be several times too narrow."]}, "run_times": {"this_property": ["Our DFT code, r²SCAN single point with density of states (16 atoms, 6×6×6 k-mesh, 11×11×11 k-mesh for the density of states, spin-polarised): 2.3 min on 16 vCPUs (AMD EPYC)."]}}